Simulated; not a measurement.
{"reaction": "[InCl₄(H₂O)₂]⁻ + Cl⁻ ⇌ [InCl₅(H₂O)]²⁻ + H₂O", "what": "Binding of Cl⁻, to give In(III) with 5 × chloride, at a net charge of −2", "ligand": {"name": "chloride", "as_a_neutral_molecule": "HCl", "SMILES_without_its_movable_protons,_and_with_its_donors_numbered": "[Cl-:1]"}, "about": "An equilibrium in water at 25 °C and infinite dilution, of the sort that decides what wet etches, cleans and polishes dissolve and keep in solution. A complex here has one central atom, and is given in its lowest form found, with whatever number of bound waters that has. Ions and ligands are crossed to fill series, so many of these species would really precipitate, polymerise or react further, or form too slowly to be seen, and none of that is considered.", "series": ["Binding of Cl⁻, to give M(III) with 5 × chloride, at a net charge of −2", "Binding of L, with a charge of −1, to give In(III) with 5 × L, at a net charge of −2", "Binding of Cl⁻, to give In(III) with n × chloride, at a net charge of +3 − n"], "method": {"solvent": "There are two models of the water, both inside a continuum. The fuller one gives each solute 12 explicit outer waters, beyond any that are bound to its centre. The other has no outer waters. The continuum has no hydrogen bonds, and hydrates small or highly charged ions too weakly, so without outer waters a reaction that neutralises charge is often too favourable by many powers of ten.", "structures": "The learned potential OrbMol-v2, with a cheap continuum and corrections from DFT, searched the number of bound waters, the donors, the protons' places, the shape and the conformation. The lowest forms were then relaxed in B3LYP-D4 by PySCF, in C-PCM water with SMD's radii, with def2-SVP on H to F, def2-TZVP on heavier atoms (less the main groups' f functions), and diffuse functions on N, chalcogens and halogens. They were ranked by their free energy in ωB97M-V, the main method, less 8 kJ/mol for each bound water, which is our estimate of its gain from outer waters. The lowest was given outer waters, as were any close second and any likely form with one or two more bound waters, which may last only among outer ones. The lowest of those was then taken, by that method and the potential's vibrations, or by DFT's own where those were in doubt. It's used in every method. The model with no outer waters uses the form from which that cluster was begun, which needn't be its own lowest. Except under its clusters, a species is described below as it is with no outer waters.", "outer_waters": "The learned potential searched about 250 arrangements of the outer waters on that form, and B3LYP-D4 relaxed the whole of the likeliest cluster in which the solute keeps its protons and ligands. Its vibrations are from one-sided differences of DFT's forces, less the potential's estimate of their anharmonic error. A solute X has the chemical potential of X(H₂O)₁₂, less that of (H₂O)₁₂ at a twelfth of the liquid's concentration. One minimum so stands for the liquid's many arrangements. Bound waters may come off as it relaxes, which leaves more than 12 outer ones, and those further ones are subtracted at water's own chemical potential. The solute's conformation isn't searched again among the waters, so it may keep an inner hydrogen bond that they would really open. A free ligand, or an ion with only water's ligands, usually has the mean of two or three independent searches. Any CCSD(T) value with outer waters is ωB97M-V's, plus what CCSD(T) changes in the reaction without them, in which each proton is for this counted as H₃O⁺ less H₂O. There is none if a species has another form among the waters.", "free_energies": "All methods share the terms for nuclear motion: a rigid rotor with B3LYP-D4's unscaled harmonic vibrations, from differences of its forces, with Grimme's free-rotor entropy for modes under about 100 cm⁻¹. Small imaginary wavenumbers, which waters' nearly free turns often give, count as real. The terms include the spin's multiplicity and the symmetry number, which for a complex and its clusters is that of its donors on the nearest ideal polyhedron, halved if it's chiral and its ligand isn't. A linear complex has the whole molecule's, if that is larger. Other forms, conformers and orbital degeneracy aren't counted. Solutes are at 1 mol/L, and water is the pure liquid.", "energies": "Final energies are single points by PySCF, in the def2-TZVPD basis with density fitting, in SMD's continuum of water at 25 °C, with SMD18's radii for Br and I and at least 2 Å for each metal. Elements past Kr have def2's scalar-relativistic core potentials, and there is no other relativity, no spin–orbit coupling and no counterpoise correction. The second continuum is C-PCM, with 1.2 times the van der Waals radii (1.32 Å for H, and at least 2.4 Å for metals) and no surface tensions. The values in a vacuum are on the same structures. There most ions with two or more negative charges don't bind their last electrons, which only the basis holds in. CCSD(T) is a composite estimate of its basis limit in a vacuum, with ωB97M-V's solvation energy added: Hartree–Fock in quadruple zeta, MP2's correlation extrapolated from triple and quadruple zeta (both by PySCF), and Psi4's DLPNO-CCSD(T) less its local MP2 in triple zeta, with its normal cut-offs, but for a tight one on pairs and looser ones on triples. The bases are jun-cc-pV(n+d)Z for H, B to F and Al to Cl, cc-pwCVnZ for the d block, and aug-cc-pwCVnZ less its highest diffuse shell for the heavier p block, with core potentials from Cu on. The d block's outer cores and the heavier p block's d shells are correlated, and other cores are frozen. On 14 small reactions of ours, the local approximation was 0.014 eV (0.6% of their mean size) from canonical CCSD(T) on average, and at most 0.04 eV (3%), and bound every complex a little too weakly.", "water": "With outer waters, a water molecule's chemical potential is the step from (H₂O)₁₂ to (H₂O)₁₃, by the means of about 16 searches of each. Without them, it's that of one molecule in the continuum, at 55.34 mol/L.", "properties": "Charges, spins and Wiberg's bond orders are of ωB97M-V's orbitals in SMD, in intrinsic atomic orbitals that are built on the free atoms' Hartree–Fock orbitals. The frontier levels are that calculation's too, where the lowest empty one is often a diffuse state, and the dipole is about the centre of mass.", "tests": "Of 464 species that were searched again with twice the starts, 13 came out over 14 kJ/mol lower with outer waters, which is 2.5 powers of ten in a constant, and 13 as much higher. The largest fall was 25 kJ/mol. Of 925 searches of outer waters on ions that had several, 1 ended over 25 kJ/mol above their middle one, or the lower of two. Such a stray is left out, but wouldn't be noticed in a complex with a ligand, which nearly always has only one. In 189 reactions with no outer waters, ωB97M-V/def2-QZVPPD was 2.9 kJ/mol from the main method on average (4.2% of their free energies' mean size). In 189 reactions with no outer waters, ωB97M-V by Psi4 was 0.9 kJ/mol from the main method on average (1.3% of their free energies' mean size).", "runs": "The runs below include those on rival forms, whose warnings needn't apply to the forms that are used."}, "results": [{"model": "with 12 outer waters", "equation": "[InCl₄(H₂O)₂]⁻ + Cl⁻ ⇌ [InCl₅(H₂O)]²⁻ + H₂O", "known_error": "Against 553 binding constants that were measured, or follow from measured constants, ωB97M-V's values with 12 outer waters were 2.5 powers of ten off on average (50% of their mean size), with a mean error of +1.8. The other methods' average misses were: PBE0-D3(BJ) 3.3, r²SCAN-D4 2.9, CCSD(T) 2.5 (on 131). Between like-charged cases that differ only in the ion or the ligand, the 2741 changes were off by 67% of their measured mean size, and 92% of the 1754 of a power of ten or more had the right sign. Within one oxidation state, the 2708 changes were off by 67% of their measured mean size, and 92% of the 1736 of a power of ten or more had the right sign. The check of ωB97M-V, whose marks were 2 powers of ten, 50% and 85%, was missed. For the 270 with a ligand that we class, like this one, as binding by one donor, the mean error was +0.3, with a standard deviation of 1.9. For the 12 with this case's charges, the mean error was −0.8, with a standard deviation of 2.0. For the 17 with this ion, the mean error was +0.4, with a standard deviation of 2.4. For the 39 with this ligand, the mean error was −1.0, with a standard deviation of 2.0.", "scatter": "Independent searches of one solute's outer waters scatter by about 6 kJ/mol, which here is a standard deviation of about 1.5 in the value.", "log₁₀ K of binding": {"ωB97M-V": -5.8, "PBE0-D3(BJ)": -5.9, "r²SCAN-D4": -7.2, "CCSD(T)": -5.4}, "agreement": "The 4 methods agree in sign, and span 1.8, or 31% of ωB97M-V's value. They share the structures and the model of the water, whose errors aren't in that spread."}, {"model": "with no outer waters", "equation": "[InCl₄(H₂O)₂]⁻ + Cl⁻ ⇌ [InCl₅(H₂O)]²⁻ + H₂O", "known_error": "Against 553 binding constants that were measured, or follow from measured constants, ωB97M-V's values with no outer waters were 9.3 powers of ten off on average (185% of their mean size), with a mean error of +9.3. The other methods' average misses were: PBE0-D3(BJ) 10.0, r²SCAN-D4 10.1, LC-ωPBE-D3(BJ) 10.4, CCSD(T) 9.1 (on 188). Between like-charged cases that differ only in the ion or the ligand, the 2741 changes were off by 121% of their measured mean size, and 93% of the 1754 of a power of ten or more had the right sign. Within one oxidation state, the 2708 changes were off by 120% of their measured mean size, and 93% of the 1736 of a power of ten or more had the right sign. The check of ωB97M-V, whose marks were 2 powers of ten, 50% and 85%, was missed. For the 270 with a ligand that we class, like this one, as binding by one donor, the mean error was +6.9, with a standard deviation of 5.1. For the 12 with this case's charges, the mean error was +3.5, with a standard deviation of 5.4. For the 17 with this ion, the mean error was +11.2, with a standard deviation of 5.1. For the 39 with this ligand, the mean error was +8.3, with a standard deviation of 4.2.", "log₁₀ K of binding": {"ωB97M-V": 2.3, "PBE0-D3(BJ)": 2.7, "r²SCAN-D4": 2.5, "LC-ωPBE-D3(BJ)": 2.3, "CCSD(T)": 2.7}, "agreement": "The 5 methods agree in sign, and span 0.4, or 17% of ωB97M-V's value. They share the structures and the model of the water, whose errors aren't in that spread.", "in_another_continuum": {"ωB97M-V in C-PCM": 1.5}}], "free_energy's_parts_kJ_per_mol": {"ωB97M-V energy in a vacuum": 186.9, "ωB97M-V SMD solvation": -200.4, "B3LYP-D4 nuclear motion, with spin and symmetry": 0.2, "total with no outer waters": -13.3, "ωB97M-V change to the model with outer waters": 46.6, "total with 12 outer waters": 33.3}, "species": [{"species": "[InCl₄(H₂O)₂]⁻", "spin": "singlet", "coordination_number": 6, "shape": "distorted octahedral", "opposite_each_other": ["Cl and Cl", "Cl and H₂O", "Cl and H₂O"], "bonds_to_the_centre": [{"donor": "Cl", "B3LYP-D4_lengths_Å": [2.485, 2.489, 2.496, 2.501], "ωB97M-V_bond_orders": [0.61, 0.6, 0.58, 0.58]}, {"donor": "H₂O", "B3LYP-D4_lengths_Å": [2.388, 2.397], "ωB97M-V_bond_orders": [0.2, 0.2]}], "ωB97M-V_charges_e": {"In": 1.1, "Cl, on average": -0.59, "H₂O, on average": 0.12}, "most_positive_proton": {"on": "O", "ωB97M-V_charge_e": 0.428, "B3LYP-D4_bond_length_Å": 0.972}, "ωB97M-V_levels_eV": {"highest filled": -9.952, "lowest empty": 0.178}, "ωB97M-V_dipole_D": 11.79, "ωB97M-V_SMD_solvation_energy_kJ_per_mol": -261.8, "CCSD_T1_diagnostic": 0.011, "B3LYP-D4_zero_point_energy_kJ_per_mol": 136.8, "symmetry_number": 2, "searched": {"relaxations by the learned potential": 352, "constitutions ranked by DFT": 9, "forms that DFT began to relax": 7}, "other_forms": [{"form": "[InCl₄]⁻", "spin": "singlet", "shape": "tetrahedral", "donors": {"Cl": 4}, "free_energy_above_it_with_no_outer_waters_kJ_per_mol": {"ωB97M-V": -12.0, "PBE0-D3(BJ)": -23.5, "r²SCAN-D4": -8.5, "LC-ωPBE-D3(BJ)": -23.3}}, {"form": "[InCl₄(H₂O)]⁻", "spin": "singlet", "shape": "trigonal bipyramidal", "donors": {"Cl": 4, "H₂O": 1}, "free_energy_above_it_with_no_outer_waters_kJ_per_mol": {"ωB97M-V": -2.1, "PBE0-D3(BJ)": -8.9, "r²SCAN-D4": -0.4, "LC-ωPBE-D3(BJ)": -7.7}}], "forms_compared_with_outer_waters": {"about": "Each is from its own search, and as DFT left it. Their free energies are by ωB97M-V and the learned potential's vibrations, and are unsure by about 10 kJ/mol. ", "forms": [{"form": "[InCl₄(H₂O)₂]⁻", "spin": "singlet", "shape": "octahedral", "donors": {"Cl": 4, "H₂O": 2}, "free_energy_kJ_per_mol": 0}, {"form": "[InCl₄(H₂O)]⁻", "spin": "singlet", "shape": "trigonal bipyramidal", "donors": {"Cl": 4, "H₂O": 1}, "free_energy_kJ_per_mol": 20}]}, "its_clusters_with_outer_waters": [{"hydrogen_bonds_given_to_the_outer_waters": 4, "hydrogen_bonds_taken_from_them": 8, "ωB97M-V_charge_on_them_e": 0.0, "B3LYP-D4_bonds_to_the_centre_Å": {"Cl": [2.491, 2.546, 2.551, 2.566], "H₂O": [2.23, 2.288]}, "ωB97M-V_chemical_potential_less_that_with_no_outer_waters_kJ_per_mol": -7.7}]}, {"species": "Cl⁻", "spin": "singlet", "ωB97M-V_most_negative_donor's_charge_e": -1.0, "ωB97M-V_levels_eV": {"highest filled": -8.9, "lowest empty": 2.17}, "ωB97M-V_dipole_D": 0.0, "ωB97M-V_SMD_solvation_energy_kJ_per_mol": -269.7, "CCSD_T1_diagnostic": 0.0066, "B3LYP-D4_zero_point_energy_kJ_per_mol": 0.0, "symmetry_number": 1, "its_clusters_with_outer_waters": [{"hydrogen_bonds_given_to_the_outer_waters": 0, "hydrogen_bonds_taken_from_them": 4, "ωB97M-V_charge_on_them_e": -0.25, "ωB97M-V_chemical_potential_less_that_with_no_outer_waters_kJ_per_mol": -32.2}, {"hydrogen_bonds_given_to_the_outer_waters": 0, "hydrogen_bonds_taken_from_them": 4, "ωB97M-V_charge_on_them_e": -0.27, "ωB97M-V_chemical_potential_less_that_with_no_outer_waters_kJ_per_mol": -30.5}, {"hydrogen_bonds_given_to_the_outer_waters": 0, "hydrogen_bonds_taken_from_them": 4, "ωB97M-V_charge_on_them_e": -0.26, "ωB97M-V_chemical_potential_less_that_with_no_outer_waters_kJ_per_mol": -31.9}]}, {"species": "[InCl₅(H₂O)]²⁻", "spin": "singlet", "coordination_number": 6, "shape": "octahedral", "opposite_each_other": ["Cl and Cl", "Cl and Cl", "Cl and H₂O"], "bonds_to_the_centre": [{"donor": "Cl", "B3LYP-D4_lengths_Å": [2.514, 2.537, 2.539, 2.558, 2.559], "ωB97M-V_bond_orders": [0.57, 0.54, 0.54, 0.53, 0.52]}, {"donor": "H₂O", "B3LYP-D4_lengths_Å": [2.453], "ωB97M-V_bond_orders": [0.18]}], "ωB97M-V_charges_e": {"In": 1.0, "Cl, on average": -0.62, "H₂O": 0.1}, "most_positive_proton": {"on": "O", "ωB97M-V_charge_e": 0.419, "B3LYP-D4_bond_length_Å": 0.973}, "ωB97M-V_levels_eV": {"highest filled": -9.275, "lowest empty": 0.278}, "ωB97M-V_dipole_D": 6.62, "ωB97M-V_SMD_solvation_energy_kJ_per_mol": -701.1, "CCSD_T1_diagnostic": 0.0109, "B3LYP-D4_zero_point_energy_kJ_per_mol": 75.1, "symmetry_number": 4, "searched": {"relaxations by the learned potential": 352, "constitutions ranked by DFT": 6, "forms that DFT began to relax": 6}, "other_forms": [{"form": "[InCl₅]²⁻", "spin": "singlet", "shape": "trigonal bipyramidal", "donors": {"Cl": 5}, "free_energy_above_it_with_no_outer_waters_kJ_per_mol": {"ωB97M-V": -6.1, "PBE0-D3(BJ)": -12.5, "r²SCAN-D4": -5.2, "LC-ωPBE-D3(BJ)": -11.4}}], "B3LYP-D4_harmonic_wavenumbers_cm⁻¹": "47 82 87 106 108 119 124 128 133 168 172 182 235 238 240 257 494 528 1587 3722 3796", "B3LYP-D4_atoms_Å": "In 0.000 0.000 0.000; Cl 1.900 -1.488 -0.850; Cl -1.411 1.825 1.056; Cl 0.147 -1.174 2.246; Cl -1.893 -1.375 -0.920; Cl 0.287 1.479 -2.067; O 1.913 1.324 0.779; H 1.986 2.081 0.172; H 2.693 0.778 0.578", "forms_compared_with_outer_waters": {"about": "Each is from its own search, and as DFT left it. Their free energies are by ωB97M-V and the learned potential's vibrations, and are unsure by about 10 kJ/mol. ", "forms": [{"form": "[InCl₅(H₂O)]²⁻", "spin": "singlet", "shape": "octahedral", "donors": {"Cl": 5, "H₂O": 1}, "free_energy_kJ_per_mol": 0}, {"form": "[InCl₅]²⁻", "spin": "singlet", "shape": "trigonal bipyramidal", "donors": {"Cl": 5}, "free_energy_kJ_per_mol": 14}]}, "its_clusters_with_outer_waters": [{"hydrogen_bonds_given_to_the_outer_waters": 2, "hydrogen_bonds_taken_from_them": 9, "ωB97M-V_charge_on_them_e": -0.24, "B3LYP-D4_bonds_to_the_centre_Å": {"Cl": [2.528, 2.535, 2.54, 2.58, 2.617], "H₂O": [2.318]}, "ωB97M-V_chemical_potential_less_that_with_no_outer_waters_kJ_per_mol": -1.6}], "the_first_cluster's_B3LYP-D4_atoms_Å": "In 0.000 0.000 0.000; Cl 1.184 -1.954 -1.109; Cl -0.912 2.205 1.075; Cl 0.984 -0.626 2.251; Cl -2.165 -1.234 0.426; Cl -0.858 0.741 -2.317; O 1.879 1.297 -0.397; H 1.714 2.192 -0.818; H 2.500 0.846 -1.034; O -3.958 1.478 0.300; H -3.658 0.561 0.146; H -3.165 1.884 0.701; O 1.995 6.019 1.842; H 1.803 5.130 2.243; H 2.557 6.472 2.489; O -4.203 1.822 -4.269; H -4.968 2.180 -4.742; H -4.173 2.327 -3.420; O 3.348 0.095 -2.320; H 2.803 -0.712 -2.242; H 2.879 0.652 -2.988; O 1.809 1.848 -3.819; H 0.969 1.421 -3.557; H 1.877 2.585 -3.172; O -4.057 3.210 -1.890; H -4.074 2.553 -1.156; H -3.146 3.569 -1.858; O 1.624 3.627 -1.671; H 2.168 4.362 -1.287; H 0.693 3.930 -1.683; O -1.227 3.818 -1.676; H -1.212 3.613 -0.720; H -1.131 2.923 -2.068; O 1.441 3.566 2.867; H 0.661 3.213 2.395; H 2.158 2.938 2.613; O 3.237 1.641 1.972; H 2.799 0.875 2.391; H 2.854 1.608 1.062; O 6.000 1.471 1.881; H 6.319 2.032 2.603; H 5.017 1.532 1.935; O 3.152 5.594 -0.580; H 4.052 5.266 -0.435; H 2.787 5.760 0.328"}], "run_times": ["a search by a learned potential (OrbMol-v2, with a cheap continuum), with single points by B3LYP-D4 in C-PCM water in PySCF, 3 runs (3 to 11 atoms): 18 to 99 s each on 8 vCPUs (AMD EPYC).", "relaxation of the likeliest forms by B3LYP-D4 in C-PCM water, in PySCF, 4 runs (6 to 11 atoms): 130 to 233 s each on 8 vCPUs (AMD EPYC, Intel Xeon).", "a search by a learned potential (OrbMol-v2, with a cheap continuum), with single points and forces by B3LYP-D4 in C-PCM water in PySCF, 2 runs (12 to 14 atoms): 139 to 176 s each on 8 vCPUs (AMD EPYC).", "relaxation of the likeliest forms by B3LYP-D4 in C-PCM water, in PySCF (3 atoms): 17 s on 4 vCPUs (AMD EPYC).", "vibrations by B3LYP-D4 in C-PCM water, in PySCF, 4 runs (3 to 8 atoms): 5 to 277 s each on 4 vCPUs (AMD EPYC, Intel Xeon).", "def2-TZVPD single points in PySCF, in four functionals in SMD water, and in ωB97M-V also in C-PCM and a vacuum, 10 runs (1 to 11 atoms): 9 to 206 s each on 4 vCPUs (AMD EPYC, Intel Xeon).", "vibrations by B3LYP-D4 in C-PCM water, in PySCF, 2 runs (9 to 11 atoms): 115 to 134 s each on 16 vCPUs (Intel Xeon).", "a search for forms with more bound waters by a learned potential (OrbMol-v2, with a cheap continuum), with single points by B3LYP-D4 in C-PCM water in PySCF, 2 runs (12 to 14 atoms): 32 to 37 s each on 8 vCPUs (AMD EPYC).", "a search of outer waters by a learned potential (OrbMol-v2, with a cheap continuum), 7 runs (37 to 47 atoms): 320 to 641 s each on 32 vCPUs (AMD EPYC, Intel Xeon).", "relaxation with outer waters by B3LYP-D4 in C-PCM water, in PySCF, 7 runs (37 to 47 atoms): 310 to 999 s each on 16 vCPUs (AMD EPYC, Intel Xeon).", "def2-TZVPD single points in PySCF, in three functionals in SMD water, 4 runs (41 to 47 atoms): 664 to 1,125 s each on 16 vCPUs (AMD EPYC).", "vibrations with outer waters by B3LYP-D4 in C-PCM water, in PySCF, 7 runs (37 to 47 atoms): 642 to 1,755 s each on 32 vCPUs (AMD EPYC, Intel Xeon).", "single point by B3LYP-D4 in C-PCM water, in PySCF (1 atoms): 11 s on 4 vCPUs (AMD EPYC).", "def2-TZVPD single points in PySCF, in three functionals in SMD water, 3 runs (37 atoms): 535 to 639 s each on 8 vCPUs (AMD EPYC, Intel Xeon)."]}